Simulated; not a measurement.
{"what": "The least recoil energy that knocks F off a surface, as in sputtering and in the ion step of plasma atomic layer etching", "surface": "hydroxylated monoclinic HfO₂(-111), with 2.3 terminal OH and 2.3 bridging OH per nm², then modified (OH replaced by F: 4 in the cell, or 3.1 per nm²)", "kick": "It's given to the F atom, along the outward normal.", "series": "Other records change the material, its ending, the modifier, its coverage, the kicked atoms or the angle.", "method": "Born–Oppenheimer molecular dynamics in plane-wave PAW DFT, with r²SCAN in VASP, a cutoff of 400 eV and no dipole correction. It has Γ alone, Gaussian smearing of 0.08 eV, whose free energy it follows, and the PAW files F, H, Hf_pv and O.", "search": "The kicked atoms are given one common velocity, and the rest start still, at 0 K. Velocity Verlet moves them on VASP's forces, with no thermostat and a time step that keeps each move under about 0.1 Å. As bonds stretch, the electrons are solved again from spin-polarised starts, and a lower state is taken. A trial near the threshold then goes back to about where that state became the lower. The energy that it still gains is added to the outward motion of the kicked atoms and their ligands. A trial ends once the leading atom has turned back, or has come clear, with whatever it carries, by 2.5 Å more than the covalent radii's sum and at least 4 Å, or by 0.8 Å less once it's over the whole slab and pulled by under 0.2 eV/Å. One that does neither in 1.6 ps or 700 steps, or that nears the slab's next image, counts as not leaving. One that is clear counts as leaving if it has energy to spare. That is its kinetic energy along the normal, less the binding that remains and the numerical drift of the total energy, of which a hot molecule, or one with atoms that weren't kicked, is charged only its rise's share. The binding comes from the slab and the fragment calculated apart, each neutral and as it stands. Kicks are tried until one that takes it off and one that doesn't lie within 6%. That assumes that a stronger kick never does less, which can fail where the atom runs into others or can take them with it. Where that seemed likely, a weaker kick was tried too.", "limits": "This is one site and one direction, and counts only the first flight. What leaves is taken to be neutral, and the electrons stay in their lowest state that was found. Their total spin is free to change, which a real flight may be too quick for, and would then cost more. There are no vibrations, which would spread the threshold, and no spin–orbit coupling, which would lower it for a heavy open-shell atom. It isn't the ion energy at which sputtering begins, since an ion passes on only part of its energy, and that has to be turned outwards.", "check_against_measurements": "Three thresholds in r²SCAN were checked against electron-beam damage. A threshold's largest part is the energy to free an atom, which was checked by 24 elements' cohesive energies, without zero-point or spin–orbit terms. In r²SCAN those are a mean of 0.36 eV (6%) off, and the differences between elements 0.51 eV (25%), of which 94% have the right sign. The three thresholds meet the marks that were set beforehand, and those differences miss theirs, of 20%. Neither check has a surface of this sort, so it's unchecked.", "slab": "Hf₃₆F₄H₈O₇₄, over 131 Å². The slab was cut from the bulk crystal, with 3 trilayers, of which the lowest is held. Water was split on it, at places that were sought with the learned potential PET-MAD and ranked in r²SCAN+rVV10. Its back has the same ending, which is held too. Of the surface before its modification: A terminal OH can lean over to bridge two Hf at almost no change of energy, so an adsorbate can move it. On the like face of ZrO₂ every OH is bridging. The modified layer is the lowest, in r²SCAN+rVV10 in our DFT code, of those that learned potentials proposed after 5,264 trial structures. A plasma leaves a layer that is less ordered, and often thicker. Its lattice is r²SCAN+rVV10's, from our DFT code. Its free atoms were relaxed in r²SCAN in VASP, to a largest force of 0.03 eV/Å.", "threshold_in_r²SCAN": {"eV": 8.27, "between_eV": [7.902, 8.337], "found": "where the spare energy vanishes, by interpolation", "the_F_leaves_just_above_it_as": "F", "ratio_to_the_frozen_removal_energy": 1.11}, "doubts": ["Some of these results are doubtful; see the notes after them."], "the_kicked_atoms": {"about": "In r²SCAN, before the kick. Bonds are judged by distance, up to 1.25 times the covalent radii's sum, but none is counted between a compound's cations, and only one for an H on a non-metal. Bader's charges scatter by about 0.1 e between like atoms.", "kicked_mass_Da": 19.0, "depth_of_the_F_under_the_highest_atom_Å": 1.11, "bonds_to_the_rest_Å": {"F–Hf": [2.04, 2.18]}, "Bader_charges_e": {"the_kicked_F": -0.74, "mean_of_the_atoms_that_hold_it": {"Hf": 2.67}}, "the_slab's_gap_on_these_k_points_eV": 4.91}, "frozen_removal_energy": {"about": "The energy to take the kicked atoms far away with every atom frozen, theirs and the slab's, as single points on the r²SCAN structure. The slab and the free atoms are each neutral, and each the lowest that a few starting spins led to. The other methods start from r²SCAN's electronic states, and only rVV10 has long-range dispersion. Nothing relaxes, so it's more than a desorption energy.", "eV": {"r²SCAN": 7.43, "r²SCAN+rVV10": 7.51, "PBEsol": 7.65, "RPBE": 6.88, "HSE06": 7.18}, "the_methods": "agree that it costs energy", "spread_eV": 0.77, "spread_%_of_r²SCAN's": 10.4, "moments_in_r²SCAN_μB": {"free F": 1, "the slab that is left": 1.0}}, "trials_in_r²SCAN": [{"kick_eV": 7.902, "outcome": "F comes clear, but would fall back", "after_fs": 69, "steps_calculated": 50, "highest_rise_Å": 3.71, "kinetic_energy_along_the_normal_eV": 1.27, "binding_that_remains_eV": 1.56, "spare_eV": -0.4, "gained_by_changes_of_spin_state_eV": 0.01, "drift_of_the_total_energy_%_of_the_kick": 1.3}, {"kick_eV": 8.337, "outcome": "F leaves", "after_fs": 65, "steps_calculated": 48, "highest_rise_Å": 3.79, "kinetic_energy_along_the_normal_eV": 1.69, "binding_that_remains_eV": 1.51, "spare_eV": 0.08, "gained_by_changes_of_spin_state_eV": 0.01, "drift_of_the_total_energy_%_of_the_kick": 1.3}, {"kick_eV": 8.796, "outcome": "F leaves", "after_fs": 61, "steps_calculated": 46, "highest_rise_Å": 3.82, "kinetic_energy_along_the_normal_eV": 2.14, "binding_that_remains_eV": 1.49, "spare_eV": 0.56, "gained_by_changes_of_spin_state_eV": 0.01, "drift_of_the_total_energy_%_of_the_kick": 1.1}, {"kick_eV": 10.7, "outcome": "F leaves", "after_fs": 52, "steps_calculated": 45, "highest_rise_Å": 4.02, "kinetic_energy_along_the_normal_eV": 4.02, "binding_that_remains_eV": 1.45, "spare_eV": 2.49, "gained_by_changes_of_spin_state_eV": 0.02, "drift_of_the_total_energy_%_of_the_kick": 0.8}], "the_slowest_flight_that_left": {"about": "In r²SCAN, after the kick of 8.337 eV. The rise, the kinetic energy and the pull are along the normal, for the centre of mass of the kicked atoms with any ligands that hung on them, less any that have broken away. Their moment is that within the PAW spheres, which hold only part of it.", "columns": ["fs", "rise_Å", "kinetic_energy_eV", "the_cell's_potential_energy_eV", "pull_back_eV_per_Å", "moment_μB"], "rows": [[5.99, 0.54, 7.22, 1.14, 3.34, 0.0], [12.68, 1.07, 5.37, 2.93, 3.23, 0.0], [19.1, 1.51, 4.12, 4.1, 2.44, 0.0], [27.88, 2.04, 3.07, 5.11, 1.59, 0.0], [36.88, 2.51, 2.44, 5.76, 1.11, 0.0], [47.38, 3.01, 2.02, 6.13, 0.66, 0.27], [59.38, 3.53, 1.77, 6.34, 0.41, 0.34]], "hardest_pull_eV_per_Å": 3.56, "at_a_rise_of_Å": 0.8, "as_F_comes_clear": {"angle_from_the_normal_deg": 9, "kinetic_energy_of_its_sideways_motion_eV": 0.05, "kinetic_energy_of_the_slab_eV": 0.31, "largest_move_of_an_atom_of_the_slab_Å": 0.36}}, "least_energy_of_a_particle_that_could_give_the_kick": {"about": "By the kinematics of one elastic head-on collision, from the r²SCAN threshold. They hold only for one direct hit from behind the atom, as by an electron that has crossed a thin foil, and aren't thresholds for a plasma's ions.", "an_ion_eV": {"He": 14.4, "Ne": 8.28, "Ar": 9.46, "Kr": 13.7, "Xe": 18.7}, "an_electron_keV": 67.2}, "tests_of_the_method": {"The frozen removal energy in r²SCAN on a shifted 2×2 mesh": {"eV": 7.43, "difference_eV": 0.0, "difference_%": 0.0}}, "structure": {"about": "In Å, with atoms counted from 0.", "cell": [[11.87, 0.0, 0.0], [-4.945, 11.033, 0.0], [0.0, 0.0, 25.2]], "symbols": ["H", "H", "H", "O", "O", "O", "H", "H", "H", "O", "O", "O", "O", "O", "O", "O", "O", "O", "Hf", "Hf", "Hf", "O", "O", "O", "Hf", "Hf", "Hf", "Hf", "Hf", "Hf", "O", "O", "O", "Hf", "Hf", "Hf", "O", "O", "O", "O", "O", "O", "O", "O", "O", "O", "O", "O", "O", "O", "O", "O", "O", "O", "Hf", "Hf", "Hf", "Hf", "Hf", "Hf", "O", "O", "O", "Hf", "Hf", "Hf", "O", "O", "O", "Hf", "Hf", "Hf", "O", "O", "O", "O", "O", "O", "O", "O", "O", "O", "O", "O", "O", "O", "O", "O", "O", "O", "Hf", "Hf", "Hf", "O", "O", "O", "Hf", "Hf", "Hf", "Hf", "Hf", "Hf", "O", "O", "O", "Hf", "Hf", "Hf", "O", "O", "O", "O", "O", "O", "O", "O", "F", "F", "F", "F", "H", "H"], "positions": [[0.148, 4.439, 2.0], [6.411, 8.122, 2.001], [5.751, 0.775, 2.004], [0.933, 4.409, 2.553], [7.196, 8.091, 2.554], [6.536, 0.742, 2.556], [1.708, 5.995, 2.787], [-3.897, 9.674, 2.787], [7.313, 2.317, 2.789], [2.221, 6.74, 3.193], [-3.384, 10.418, 3.194], [7.827, 3.063, 3.194], [-0.62, 7.793, 3.717], [10.59, 0.437, 3.717], [4.985, 4.115, 3.717], [4.84, 7.878, 3.891], [4.18, 0.523, 3.891], [-1.425, 4.201, 3.891], [9.5, 2.307, 4.263], [-1.71, 9.662, 4.263], [3.895, 5.984, 4.263], [2.403, 9.348, 4.307], [8.008, 5.67, 4.308], [1.743, 1.992, 4.309], [-1.849, 6.241, 4.467], [4.416, 9.918, 4.467], [3.756, 2.563, 4.468], [0.655, 3.841, 4.484], [6.92, 7.519, 4.484], [6.26, 0.164, 4.485], [-2.957, 8.05, 4.527], [8.253, 0.694, 4.528], [2.648, 4.372, 4.528], [1.168, 7.764, 4.787], [0.508, 0.409, 4.787], [6.774, 4.087, 4.787], [0.213, 5.793, 5.187], [6.478, 9.47, 5.187], [5.817, 2.116, 5.188], [-0.556, 2.245, 5.378], [5.71, 5.923, 5.378], [0.104, 9.6, 5.378], [2.897, 6.879, 5.728], [-2.708, 10.556, 5.728], [8.502, 3.201, 5.728], [-1.892, 6.47, 6.438], [4.371, 10.136, 6.429], [3.712, 2.773, 6.419], [6.619, 0.146, 6.789], [7.283, 7.517, 6.828], [1.009, 3.858, 6.78], [0.866, 7.659, 6.944], [6.469, 3.99, 6.942], [0.189, 0.291, 6.934], [-0.13, 5.662, 7.27], [5.504, 1.974, 7.284], [6.156, 9.341, 7.289], [5.985, 5.97, 7.611], [-0.274, 2.291, 7.532], [0.377, 9.644, 7.572], [4.224, 0.409, 7.543], [4.885, 7.768, 7.554], [-1.394, 4.089, 7.534], [-2.688, 10.859, 7.73], [2.935, 7.214, 7.741], [8.51, 3.494, 7.748], [9.644, 1.675, 7.736], [-1.588, 9.023, 7.712], [4.009, 5.374, 7.717], [-2.848, 7.463, 8.014], [8.358, 0.117, 7.979], [2.771, 3.78, 7.933], [8.039, 5.466, 8.346], [2.412, 9.167, 8.348], [1.754, 1.797, 8.281], [1.632, 5.659, 8.519], [7.232, 1.962, 8.482], [-3.97, 9.32, 8.549], [-1.06, 6.582, 8.879], [5.159, 10.247, 8.847], [4.536, 2.978, 8.814], [5.991, 6.267, 9.632], [0.366, 9.947, 9.598], [-0.211, 2.734, 9.538], [-2.327, 10.931, 9.824], [8.809, 3.519, 9.908], [3.254, 7.257, 9.912], [-3.209, 7.347, 10.091], [3.074, 11.072, 10.056], [2.39, 3.645, 9.992], [2.114, 9.077, 10.488], [7.734, 5.368, 10.462], [1.508, 1.698, 10.441], [0.14, 5.068, 11.091], [6.383, 8.835, 11.161], [5.578, 1.379, 10.78], [-3.563, 9.377, 10.719], [7.563, 1.94, 10.794], [2.031, 5.638, 10.569], [-1.08, 6.863, 10.829], [5.161, 10.619, 10.784], [4.483, 3.224, 10.772], [0.95, 7.439, 10.943], [6.494, 3.774, 10.953], [0.204, 0.151, 10.606], [-1.25, 3.465, 11.033], [-0.676, 10.836, 11.114], [4.977, 7.243, 11.273], [-1.515, 8.811, 11.256], [3.884, 5.182, 11.344], [9.697, 1.585, 11.355], [-2.315, 5.311, 11.504], [3.913, 9.12, 11.458], [3.266, 1.729, 11.51], [1.048, 10.05, 12.111], [0.386, 2.55, 12.081], [4.547, 7.116, 13.127], [7.398, 1.477, 12.688], [6.793, 6.3, 12.02], [-2.889, 10.514, 12.315], [0.271, 1.927, 12.81], [1.565, 10.713, 12.608]], "held_atoms": [0, 1, 2, 3, 4, 5, 6, 7, 8, 9, 10, 11, 12, 13, 14, 15, 16, 17, 18, 19, 20, 21, 22, 23, 24, 25, 26, 27, 28, 29, 30, 31, 32, 33, 34, 35, 36, 37, 38, 39, 40, 41, 42, 43, 44], "kicked_atoms": [118], "direction_of_the_kick": [0, 0, 1], "moves_of_over_0.2_Å_by_the_end_of_the_trial_at_8.337_eV": {"F 116": [-0.36, 0.01, 0.0], "F 118": [0.26, -0.14, 3.79], "H 120": [0.19, 0.23, 0.12]}}, "notes_on_the_results": {"doubts": ["At 7.902 eV much binding remained where the trajectory stopped, 1.56 eV (20% of the kick). That usually means that the fragment still shares charge with the slab, which r²SCAN exaggerates. Any further loss to the slab is neglected.", "At 8.337 eV much binding remained where the trajectory stopped, 1.51 eV (18% of the kick). That usually means that the fragment still shares charge with the slab, which r²SCAN exaggerates. Any further loss to the slab is neglected."]}, "run_times": ["r²SCAN relaxation in VASP (122 atoms): 883 s on 32 vCPUs (AMD EPYC).", "single point in VASP (r²SCAN), 8 runs (121 to 122 atoms): 145 to 1,788 s each on 32 vCPUs (AMD EPYC, Intel Xeon).", "single points of a free atom or molecule in VASP, in several spin states (r²SCAN) (1 atoms): 45 s on 16 vCPUs (AMD EPYC).", "a leg of a r²SCAN trajectory in VASP, 8 runs (122 atoms): 2,423 to 5,098 s each on 32 vCPUs (AMD EPYC, Intel Xeon).", "single points in VASP (r²SCAN, r²SCAN+rVV10, PBEsol, RPBE), 2 runs (121 to 122 atoms): 297 to 493 s each on 32 vCPUs (AMD EPYC).", "single points of a free atom or molecule in VASP, in several spin states (r²SCAN, r²SCAN+rVV10, PBEsol, RPBE) (1 atoms): 59 s on 16 vCPUs (AMD EPYC).", "r²SCAN single point in VASP, with Bader's charges by critic2 (122 atoms): 197 s on 32 vCPUs (Intel Xeon).", "single points in VASP (r²SCAN, HSE06), 2 runs (121 to 122 atoms): 868 to 1,962 s each on 32 vCPUs (AMD EPYC, Intel Xeon).", "single points of a free atom or molecule in VASP, in several spin states (r²SCAN, HSE06) (1 atoms): 47 s on 16 vCPUs (AMD EPYC)."]}